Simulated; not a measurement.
{"formula": "LiAsF6·3H2O", "space_group": "P6_3mc", "property": "Seebeck coefficient against doping and temperature", "of": {"carriers": "holes"}, "method": {"name": "Boltzmann equation at a constant relaxation time, on HSE06's bands with spin–orbit coupling, as our own script fitted them to its levels and r²SCAN's", "program": "The DFT code and BoltzTraP2 26.3.1", "known_error": "In our only tests with gaps over 1 eV in r²SCAN, on three oxides and TiCoSb, whose gaps reach 2.2 eV, it fell short of all 14 measured coefficients, typically by a third."}, "notes": ["BoltzTraP2 interpolated the bands from 63 k-points that symmetry leaves distinct, and misses further points near the edges by about 1 meV.", "Each mass is that of one parabolic band with as many holes and the same conductivity or Seebeck coefficient.", "While one sign of carrier conducts, the coefficient depends on how the relaxation time changes with energy, and not on its length. The second set of values has scattering in proportion to the density of states, which in doped crystals missed measurements by more, nearly always falling short, and sometimes had the wrong sign.", "Doping only moves the Fermi level in the static crystal's bands, which is crude at 10²¹ per cm³. Phonon drag and polarons are left out, and whether the crystal can be so doped or so heated isn't calculated.", "The remaining notes are on the crystal's structure and ground state.", "The gap in r²SCAN+rVV10 is typically 20 to 30% too narrow, by our tests."], "caution": "Some of these results are doubtful; see the notes after them.", "values": {"net_doping_per_cm3": [1e+18, 1e+19, 1e+20, 1e+21], "seebeck_coefficient_microvolt_per_K": {"300 K": [708, 509, 309, 97], "600 K": [753, 554, 356, 157], "900 K": [793, 595, 397, 202]}, "seebeck_coefficient_with_scattering_by_density_of_states_microvolt_per_K": {"300 K": [745, 546, 346, 124], "600 K": [757, 558, 358, 143], "900 K": [774, 575, 376, 171]}, "seebeck_coefficient_by_axis_microvolt_per_K": {"a": {"300 K": [653, 455, 255, 65], "600 K": [725, 527, 330, 148], "900 K": [775, 577, 380, 190]}, "c": {"300 K": [708, 509, 309, 97], "600 K": [753, 554, 356, 157], "900 K": [793, 595, 397, 202]}}, "conductivity_over_relaxation_time_1e18_per_ohm_m_s": {"300 K": [0.0082, 0.082, 0.82, 8.0], "600 K": [0.0077, 0.077, 0.77, 7.3], "900 K": [0.0069, 0.069, 0.69, 6.5]}, "conductivity_over_relaxation_time_by_axis_1e18_per_ohm_m_s": {"a": {"300 K": [5.9e-05, 0.00058, 0.0056, 0.034], "600 K": [3.9e-05, 0.00039, 0.0038, 0.032], "900 K": [3.2e-05, 0.00032, 0.0031, 0.028]}, "c": {"300 K": [0.024, 0.24, 2.4, 24], "600 K": [0.023, 0.23, 2.3, 22], "900 K": [0.021, 0.21, 2.1, 20]}}, "fermi_level_below_the_valence_band_top_eV": {"300 K": [-0.17, -0.11, -0.05, 0.04], "600 K": [-0.37, -0.25, -0.13, 0.02], "900 K": [-0.58, -0.4, -0.22, -0.02]}, "conductivity_mass_in_electron_masses": {"300 K": [3.4, 3.4, 3.4, 3.5], "600 K": [3.7, 3.7, 3.7, 3.8], "900 K": [4.1, 4.1, 4.1, 4.3]}, "seebeck_mass_in_electron_masses": {"300 K": [5.3, 5.2, 5.1, 3.5], "600 K": [3.7, 3.7, 3.7, 3.3], "900 K": [3.4, 3.4, 3.4, 3.3]}, "highest_power_factor_over_relaxation_time_1e10_W_per_m_K2_s": {"300 K": 11, "600 K": 18, "900 K": 27}, "doping_at_that_power_factor_per_cm3": {"300 K": 4e+20, "600 K": 8e+20, "900 K": 1e+21}, "seebeck_coefficient_at_that_power_factor_microvolt_per_K": {"300 K": 188, "600 K": 176, "900 K": 202}, "gap_of_these_bands_eV": 6.26}, "structure": {"cell": {"a": 8.269, "c": 5.285}, "sites": [["Li", "2a", 0, 0, -0.0043], ["H", "12d", 0.0597, 0.3049, 0.2399], ["As", "2b", "1/3", "2/3", 0.8844], ["O", "6c", 0.1115, 0.8885, 0.2461], ["F", "6c", 0.2338, 0.7662, 0.6971], ["F", "6c", 0.4328, 0.5672, 0.076]], "relaxed_in": "r²SCAN+rVV10", "starting_structure": "a calculated one from the Materials Project"}, "ground_state": {"method": "r²SCAN+rVV10", "program": "dft", "energy_above_hull_meV_per_atom": 0, "magnetic_order": "none"}, "notes_on_the_results": {"notes": ["The bands are r²SCAN's, corrected by a fit to HSE06's own levels at 36 k-points. Near the edges the fit misses a point that is left out of it by about 1 meV, on average.", "The bands have a gap of 6.26 eV, against a gap of 4.84 eV in r²SCAN with spin–orbit coupling.", "Within 0.3 eV of their top, the valence bands have maxima at K (one valley), at M (one valley, 0.19 eV lower) and at Γ (one valley, 0.19 eV lower). Valleys with a barrier of under 15 meV between them count as one.", "The values without an axis are for grains of all orientations side by side. It can conduct under 5% as well in the plane of a and b as it does at best, so the coefficient there is of little use.", "The highest power factor is sought among the dopings of 10¹⁷ to 10²¹ per cm³ that give the coefficient the carriers' own sign, and leave the Fermi level within 0.5 eV of the gap. At 900 K it is still rising at one of those limits."]}, "run_times": {"this_property": ["r²SCAN single point (34 atoms, 45 k-points): 14 s on 4 vCPUs (AMD EPYC).", "r²SCAN single point (34 atoms, 175 k-points): 9 s on 16 vCPUs (AMD EPYC).", "r²SCAN single point with band energies (34 atoms, 45 k-points, bands at 45 k-points): 16 s on 16 vCPUs (AMD EPYC).", "r²SCAN single point with band energies (34 atoms, 45 k-points, bands at 12 k-points): 34 s on 4 vCPUs (Intel Xeon).", "r²SCAN+SOC single point with band energies, 3 runs (34 atoms, 45 k-points): from 18 s (bands at 6 k-points) to 61 s (bands at 71 k-points) on 16 vCPUs (AMD EPYC), summing to 1.8 min.", "Gaussian-process model of a hybrid's correction to the bands, 3 runs: 1 s each on 4 vCPUs (AMD EPYC), summing to 3 s.", "HSE06+SOC single point with band energies, 3 runs (34 atoms, 16 k-points, light settings): from 2.7 min (bands at 9 k-points) to 3.9 min (bands at 12 k-points) on 32 vCPUs (AMD EPYC), summing to 9.3 min.", "BoltzTraP2, band interpolation and Boltzmann transport (34 atoms, 8 bands, 63 irreducible k-points): 3 s on 4 vCPUs (AMD EPYC).", "BoltzTraP2, band interpolation and search for valleys (34 atoms, 8 bands, 63 irreducible k-points): 2 s on 4 vCPUs (AMD EPYC).", "Together these used 5.6 vCPU-hours."]}}